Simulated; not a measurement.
{"series": "CH3N(C)CH2CNCH*, on the clean faces of conductors", "what_changes": "the face", "about": "These values are gathered from the members' own records, and the series may have further members that aren't given here. A pair of members is compared in the methods that have both. The methods disagree on it if two put it in opposite orders, each by more than any stated margin, and it's otherwise too close to tell if one is within that margin. Signs are counted likewise. A percentage is null where the mean size is within the margin. Agreement between methods doesn't show that they're right.", "quantities": [{"quantity": "the energy of 5 CH4(g) + 2 NH3(g) → CH3N(C)CH2CNCH* + 10 H2(g), in eV", "methods_and_checks": ["Plane-wave PAW DFT. rev-vdW-DF2 made the structures and vibrations, from starts that learned potentials proposed, and r²SCAN+rVV10, optB88-vdW and RPBE are single points on those structures. optB88-vdW is close kin to rev-vdW-DF2, so their agreement shows little, and RPBE has no dispersion, so it binds large fragments too weakly. A star marks what is adsorbed. Each fragment is alone in its cell on a clean face, where a film that grows is crowded and rough. Energies are electronic, with no zero-point energy unless they say so. Against 9 binding energies of H, O and small molecules on Ru, Rh and Ir, derived from measurements, the mean absolute error was 0.33 eV (29% of the mean size) in rev-vdW-DF2, 0.49 (43%) in r²SCAN+rVV10, 0.33 (29%) in optB88-vdW and 0.29 (25%) in RPBE. In rev-vdW-DF2, all of them were too strong. RPBE's error is mostly that of NH₃ and two alkanes, which it binds too weakly or not at all. In rev-vdW-DF2, 7 differences between them of over 0.2 eV (0.61 on average) were 25% off, and 100% had the right sign. So rev-vdW-DF2 missed our pass mark (0.2 eV and 25%, with differences under 50% off and 85% right in sign). Trends between faces are barely tested. No measured case had a halogen, a precursor or a large ligand, or was on Mo or a compound."], "members": [{"member": "Co(0001)", "note": "It changes the cell's moment by -3.9 μB in rev-vdW-DF2, but by -1.9 in r²SCAN+rVV10, so their magnetic states may differ.", "rev-vdW-DF2": 6.38, "r²SCAN+rVV10": 7.69, "optB88-vdW": 6.46, "RPBE": 9.1}, {"member": "Ni(111)", "rev-vdW-DF2": 6.4, "r²SCAN+rVV10": 7.35, "optB88-vdW": 6.44, "RPBE": 8.98}], "agreement": {"margin": 0.05, "all methods but RPBE": {"on_each_member's_sign": {"agree": 2, "disagree": 0}, "on_each_pair's_order": {"agree": 0, "disagree": 0, "too_close_to_tell": 1}}, "all methods": {"on_each_member's_sign": {"agree": 2, "disagree": 0}, "on_each_pair's_order": {"agree": 0, "disagree": 0, "too_close_to_tell": 1}}, "r²SCAN+rVV10 against rev-vdW-DF2": {"on_each_member's_sign": {"agree": 2, "disagree": 0}, "on_each_pair's_order": {"agree": 0, "disagree": 0, "too_close_to_tell": 1}, "mean_difference": 1.13, "mean_absolute_difference_as_percent_of_the_mean_size": 17.7, "mean_absolute_difference_in_changes_between_members_as_percent_of_their_mean_size": null}, "optB88-vdW against rev-vdW-DF2": {"on_each_member's_sign": {"agree": 2, "disagree": 0}, "on_each_pair's_order": {"agree": 0, "disagree": 0, "too_close_to_tell": 1}, "mean_difference": 0.06, "mean_absolute_difference_as_percent_of_the_mean_size": 0.9, "mean_absolute_difference_in_changes_between_members_as_percent_of_their_mean_size": null}, "RPBE against rev-vdW-DF2": {"on_each_member's_sign": {"agree": 2, "disagree": 0}, "on_each_pair's_order": {"agree": 0, "disagree": 0, "too_close_to_tell": 1}, "mean_difference": 2.65, "mean_absolute_difference_as_percent_of_the_mean_size": 41.5, "mean_absolute_difference_in_changes_between_members_as_percent_of_their_mean_size": null}}}]}